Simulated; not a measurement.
{"formula": "AuCr(SO4)2", "space_group": "C2/m", "property": "Bader charges", "method": {"name": "r²SCAN+U (U = 1 eV on Cr), with Bader's analysis of the density", "program": "our DFT code", "known_error": "In our tests on over 100 crystals, our DFT code's and VASP's mean charges of an element differed by 0.01 e in the median, and by about 0.3 e at most, in perchlorates, where our DFT code's match a calculation with all the electrons."}, "notes": ["Sites are numbered by element in the order of the structure's list, and are given only where an element's atoms differ by 0.05 e or more.", "A Bader charge is not an oxidation state: in a salt it's usually smaller, and in an alloy it also counts how the atoms share the space.", "Our own script averages the atoms' charges, and gives any maximum of the density on a bond between two like atoms of a non-metal or metalloid to those atoms.", "The values leave out spin–orbit coupling.", "The remaining notes are on the crystal's structure and ground state.", "In our tests on oxides, the gap in r²SCAN with a U missed measured ones by 0.5 eV on average, and was about as often too wide as too narrow.", "With spin–orbit coupling a gap in r²SCAN+U is usually too narrow, so it needn't be nearer the real one than the gap without.", "r²SCAN+U can choose the wrong magnetic order, or give one to a crystal that really has none."], "structure": {"cell": {"a": 8.336, "b": 5.16, "c": 8.031, "beta": 100.57}, "sites": [["Au", "2a", 0, 0, 0], ["Cr", "2c", 0, 0, 0.5], ["S", "4i", 0.3206, 0, 0.3039], ["O", "4i", 0.2138, 0, 0.4304], ["O", "4i", 0.2352, 0, 0.127], ["O", "8j", 0.0736, 0.2673, 0.6729]], "relaxed_in": "r²SCAN+U (U = 1 eV on Cr)", "starting_structure": "a calculated one from the Alexandria database"}, "values": {"mean_charges_e": {"Au": 0.65, "Cr": 2.04, "S": 4.13, "O": -1.37}, "charges_of_unlike_sites_e": {"O1": -1.39, "O2": -1.32, "O3": -1.38}, "mean_basin_volumes_Å3": {"Au": 28.8, "Cr": 7.6, "S": 3.5, "O": 14.7}}, "ground_state": {"method": "r²SCAN+U", "program": "our DFT code", "energy_above_hull_meV_per_atom": 63, "magnetic_order": "antiferromagnetic"}, "notes_on_the_results": {"notes": ["The basins leave out 5% of the cell, where the density is under 0.001 electrons per bohr³."]}, "run_times": {"this_property": ["Our DFT code, r²SCAN+U single point with Bader charges (24 atoms, 128 k-points, spin-polarised): 54 s on 16 vCPUs (AMD EPYC)."]}}